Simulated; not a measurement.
{"series": "Cu on C's site in different crystals", "what_changes": "the host, in order of its band gap", "about": "These values are gathered from the members' own records, and the series may have further members that aren't given here. A pair of members is compared in the methods that have both. The methods disagree on it if two put it in opposite orders, each by more than any stated margin, and it's otherwise too close to tell if one is within that margin. Signs are counted likewise. A percentage is null where the mean size is within the margin. Agreement between methods doesn't show that they're right.", "quantities": [{"quantity": "the donor level, at which it stops being positive, in eV below the conduction-band bottom", "methods_and_checks": ["Each member is one guest atom in a supercell at one k-point, corrected for the cell's size, and usually by a larger cell in r²SCAN, which in narrow gaps has four. With VASP its structures were searched for in PBEsol and relaxed in r²SCAN, with rVV10 where that is named. The hybrids HSE06 and DD-RSH-CAM, in our DFT code, start mainly from those and from each other's, and r²SCAN's levels are set against HSE06's band edges, so the three aren't independent. Spin–orbit coupling is left out. Where an element has several sites, members may be on different ones. A value that isn't settled is left out, and the members' own records have further doubts. On 104 measured levels r²SCAN was 14% of the gap off on average, which passed our mark. It missed on 3d metals on a site and in Ge. On 105 measured levels HSE06 was 13% of the gap off on average, which passed our mark. It missed on 3d metals on a site, on interstitials and in Ge. On 98 measured levels DD-RSH-CAM was 16% of the gap off on average, which passed our mark. It missed on 3d metals on a site, on interstitials, in Ge, on single acceptors, on interstitial hydrogen and on 3d metals. The tests of the method as it's run here weren't blind: the calculation, and our rules for which values count, were refined after results on those cases had been seen, though nothing was fitted to them. In earlier blind tests against measurement, all three passed our mark on hydrogen and missed it on single donors, and r²SCAN passed it on 3d metals and missed it on single acceptors. A level in the gap is never negative, so the tally of signs says nothing here."], "members": [{"member": "SiC (F-43m)", "r²SCAN": 0.4, "HSE06": 0.45, "DD-RSH-CAM": 0.49}, {"member": "SiC (P6_3mc)", "r²SCAN": 1.27, "HSE06": 1.34, "DD-RSH-CAM": 1.33}, {"member": "C (Fd-3m)", "r²SCAN": 4.22, "HSE06": 4.52, "DD-RSH-CAM": 4.63}, {"member": "Si2CN4 (Aea2)", "note": "It isn't settled in r²SCAN. It was also given starting structures that our other runs suggested, which other members may have lacked.", "HSE06": 4.58, "DD-RSH-CAM": 5.5}], "agreement": {"margin": 0.05, "all methods": {"on_each_member's_sign": {"agree": 4, "disagree": 0}, "on_each_pair's_order": {"agree": 6, "disagree": 0}}, "DD-RSH-CAM against HSE06": {"on_each_member's_sign": {"agree": 4, "disagree": 0}, "on_each_pair's_order": {"agree": 6, "disagree": 0}, "mean_difference": 0.265, "mean_absolute_difference_as_percent_of_the_mean_size": 9.9, "mean_absolute_difference_in_changes_between_members_as_percent_of_their_mean_size": 18.4}, "r²SCAN against HSE06": {"on_each_member's_sign": {"agree": 3, "disagree": 0}, "on_each_pair's_order": {"agree": 3, "disagree": 0}, "mean_difference": -0.14, "mean_absolute_difference_as_percent_of_the_mean_size": 6.7, "mean_absolute_difference_in_changes_between_members_as_percent_of_their_mean_size": 6.1}}}, {"quantity": "the acceptor level, at which it turns negative, in eV above the valence-band top", "methods_and_checks": ["Each member is one guest atom in a supercell at one k-point, corrected for the cell's size, and usually by a larger cell in r²SCAN, which in narrow gaps has four. With VASP its structures were searched for in PBEsol and relaxed in r²SCAN, with rVV10 where that is named. The hybrids HSE06 and DD-RSH-CAM, in our DFT code, start mainly from those and from each other's, and r²SCAN's levels are set against HSE06's band edges, so the three aren't independent. Spin–orbit coupling is left out. Where an element has several sites, members may be on different ones. A value that isn't settled is left out, and the members' own records have further doubts. On 104 measured levels r²SCAN was 14% of the gap off on average, which passed our mark. It missed on 3d metals on a site and in Ge. On 105 measured levels HSE06 was 13% of the gap off on average, which passed our mark. It missed on 3d metals on a site, on interstitials and in Ge. On 98 measured levels DD-RSH-CAM was 16% of the gap off on average, which passed our mark. It missed on 3d metals on a site, on interstitials, in Ge, on single acceptors, on interstitial hydrogen and on 3d metals. The tests of the method as it's run here weren't blind: the calculation, and our rules for which values count, were refined after results on those cases had been seen, though nothing was fitted to them. In earlier blind tests against measurement, all three passed our mark on hydrogen and missed it on single donors, and r²SCAN passed it on 3d metals and missed it on single acceptors. A level in the gap is never negative, so the tally of signs says nothing here."], "members": [{"member": "SiC (F-43m)", "note": "None is counted, though there may be one, in each method."}, {"member": "SiC (P6_3mc)", "r²SCAN": 2.69, "HSE06": 2.53, "DD-RSH-CAM": 2.72}, {"member": "C (Fd-3m)", "r²SCAN": 2.89, "HSE06": 2.74, "DD-RSH-CAM": 2.91}, {"member": "Si2CN4 (Aea2)", "note": "It was also given starting structures that our other runs suggested, which other members may have lacked.", "r²SCAN": 2.19, "HSE06": 2.03, "DD-RSH-CAM": 3.55}], "agreement": {"margin": 0.05, "all methods": {"on_each_member's_sign": {"agree": 3, "disagree": 0}, "on_each_pair's_order": {"agree": 1, "disagree": 2}}, "HSE06 against r²SCAN": {"on_each_member's_sign": {"agree": 3, "disagree": 0}, "on_each_pair's_order": {"agree": 3, "disagree": 0}, "mean_difference": -0.157, "mean_absolute_difference_as_percent_of_the_mean_size": 6.0, "mean_absolute_difference_in_changes_between_members_as_percent_of_their_mean_size": 1.4}, "DD-RSH-CAM against r²SCAN": {"on_each_member's_sign": {"agree": 3, "disagree": 0}, "on_each_pair's_order": {"agree": 1, "disagree": 2}, "mean_difference": 0.47, "mean_absolute_difference_as_percent_of_the_mean_size": 18.1, "mean_absolute_difference_in_changes_between_members_as_percent_of_their_mean_size": 191.4}}}, {"quantity": "formation energy from the elements at 0 K, with the Fermi level in mid-gap, in eV", "methods_and_checks": ["The guest comes from its element at 0 K, and any atom that it replaces returns to its own, so no compound limits their chemical potentials. The Fermi level is in the middle of HSE06's gap, and each method has its own lowest charge there. The elements have r²SCAN's structures and magnetic orders in each method, but for weak moments and moves worth under 0.05 eV, and any change that r²SCAN found in a larger supercell is added in each. Unless it's noted otherwise, the r²SCAN and rev-vdW-DF2 values are VASP's, shifted by our DFT code's difference from it on single points in r²SCAN. The HSE06 value comes from the same code and supercells as its levels, with no dispersion forces. The rev-vdW-DF2 value comes from single points in VASP on r²SCAN's structures and spins, at each charge within 0.5 eV of the lowest in r²SCAN. HSE06's and rev-vdW-DF2's formation energies haven't been checked against measurements."], "members": [{"member": "SiC (F-43m)", "r²SCAN": 5.5, "rev-vdW-DF2": 5.32}, {"member": "SiC (P6_3mc)", "r²SCAN": 6.3, "HSE06": 6.58, "rev-vdW-DF2": 6.17}, {"member": "C (Fd-3m)", "r²SCAN": 9.15, "HSE06": 9.63, "rev-vdW-DF2": 9.36}, {"member": "Si2CN4 (Aea2)", "note": "It was also given starting structures that our other runs suggested, which other members may have lacked.", "r²SCAN": 4.93, "HSE06": 5.15, "rev-vdW-DF2": 4.71}], "agreement": {"margin": 0.1, "all methods": {"on_each_member's_sign": {"agree": 4, "disagree": 0}, "on_each_pair's_order": {"agree": 6, "disagree": 0}}, "rev-vdW-DF2 against r²SCAN": {"on_each_member's_sign": {"agree": 4, "disagree": 0}, "on_each_pair's_order": {"agree": 6, "disagree": 0}, "mean_difference": -0.08, "mean_absolute_difference_as_percent_of_the_mean_size": 2.9, "mean_absolute_difference_in_changes_between_members_as_percent_of_their_mean_size": 10.0}, "HSE06 against r²SCAN": {"on_each_member's_sign": {"agree": 3, "disagree": 0}, "on_each_pair's_order": {"agree": 3, "disagree": 0}, "mean_difference": 0.327, "mean_absolute_difference_as_percent_of_the_mean_size": 4.8, "mean_absolute_difference_in_changes_between_members_as_percent_of_their_mean_size": 6.2}}}]}